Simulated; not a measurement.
{"formula": "Cr2CoIr5", "space_group": "Amm2", "property": "electric field gradients and quadrupole couplings", "method": {"name": "r²SCAN", "program": "dft", "known_error": "These runs use the DFT code's usual PAW data, as the ground state did."}, "notes": ["The gradients are for atoms at rest. Vzz is the tensor's principal value of largest size. A coupling is the size of eQVzz/h, for the isotope's tabulated quadrupole moment Q (Stone, IAEA, INDC(NDS)-0833, 2021). A site's number counts its element's sites in the structure's order.", "Spin–orbit coupling is left out, which can move the gradients at and beside Ir. In our tests it moved some heavy elements' by next to nothing, and Bi's in Bi₂Se₃ by over half.", "The gradients are those of the magnetic state, whose order, uneven filling of the orbitals or slight distortion can give a site a gradient or an asymmetry that the structure's symmetry forbids. Where it makes a site's atoms differ, the largest is given. An NQR line leaves out the hyperfine field of that order, which would split it.", "The remaining notes are on the crystal's structure and ground state.", "r²SCAN puts the magnetic metals Cr, Fe and Co too low in energy beside many of their compounds, so one that has been made can seem unstable, most of all where that element is among its competing phases.", "r²SCAN can give a metal moments that are too large, or that the real one lacks, and can choose the wrong order."], "caution": "Some of these results are doubtful; see the notes after them.", "values": {"sites": {"Cr1": {"Vzz_1e21_V_per_m2": -1.39, "asymmetry": 0.55, "isotope": "53Cr", "quadrupole_coupling_size_MHz": 5.05, "highest_NQR_line_MHz": 2.65}, "Cr2": {"Vzz_1e21_V_per_m2": 0.57, "asymmetry": 0.42, "isotope": "53Cr", "quadrupole_coupling_size_MHz": 2.07, "highest_NQR_line_MHz": 1.06}, "Co": {"Vzz_1e21_V_per_m2": 1.17, "asymmetry": 0.27, "isotope": "59Co", "quadrupole_coupling_size_MHz": 11.9, "highest_NQR_line_MHz": 2.53}, "Ir1": {"Vzz_1e21_V_per_m2": 4.31, "asymmetry": 0.41, "Vzz_axis": "along b (towards a neighbouring Cr)", "isotope": "191Ir", "quadrupole_coupling_size_MHz": 85.0, "highest_NQR_line_MHz": 43.7}, "Ir2": {"Vzz_1e21_V_per_m2": 9.31, "asymmetry": 0.36, "Vzz_axis": "along c", "isotope": "191Ir", "quadrupole_coupling_size_MHz": 184, "highest_NQR_line_MHz": 93.8}, "Ir3": {"Vzz_1e21_V_per_m2": -6.06, "asymmetry": 0.91, "Vzz_axis": "at 75° to its shortest bond (to Co)", "isotope": "191Ir", "quadrupole_coupling_size_MHz": 120, "highest_NQR_line_MHz": 67.5}}}, "structure": {"cell": {"a": 4.281, "b": 5.412, "c": 9.265}, "sites": [["Cr", "2a", 0, 0, 0], ["Cr", "2b", 0.5, 0, 0.3311], ["Co", "2a", 0, 0, 0.4985], ["Ir", "2b", 0.5, 0, 0.8321], ["Ir", "4d", 0, 0.2487, 0.2513], ["Ir", "4e", 0.5, 0.2467, 0.5783]], "relaxed_in": "r²SCAN", "starting_structure": "a calculated one from the Open Quantum Materials Database"}, "ground_state": {"method": "r²SCAN", "program": "dft", "energy_above_hull_meV_per_atom": 56, "magnetic_order": "ferrimagnetic"}, "notes_on_the_results": {"notes": ["By Löwdin's projections in the DFT code, Ir1's d orbitals hold 7.84 electrons, and dxy + dx²−y² − (dxz + dyz)/2 − dz² is −0.02, with z along the axis of Vzz; Ir2's d orbitals hold 7.90 electrons, and dxy + dx²−y² − (dxz + dyz)/2 − dz² is −0.08, with z along the axis of Vzz; Ir3's d orbitals hold 7.91 electrons, and dxy + dx²−y² − (dxz + dyz)/2 − dz² is +0.05, with z along the axis of Vzz. These counts move charge from anions to cations, so they compare only between sites with like neighbours, and to about 0.03 electron. A positive imbalance makes Vzz more positive, but uneven p orbitals, which aren't counted, often outweigh it.", "The gradient at Ir1, Ir2 and Ir3 is less sure than the known error says.", "At Cr1, Cr2 and Co, a coarser mesh of k-points may change the gradient by up to a quarter, or by 0.04 × 10²¹ V/m² where it is small.", "Where the asymmetry is near 1, Vzz's sign and axis say little."]}, "run_times": {"this_property": ["r²SCAN single point with electric field gradients (8 atoms, 3,510 k-points, spin-polarised): 2.7 min on 16 vCPUs (Intel Xeon).", "r²SCAN single point with electric field gradients on a coarser k-mesh as a check (8 atoms, 1,872 k-points, spin-polarised): 1.9 min on 16 vCPUs (Intel Xeon).", "r²SCAN single point (8 atoms, 864 k-points, spin-polarised): 50 s on 16 vCPUs (AMD EPYC).", "Together these used 87 vCPU-minutes."]}}